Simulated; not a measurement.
{"formula": "Ag4OF", "space_group": "P2/m", "property": "band gap", "method": {"name": "HSE06, without phonons or spin–orbit coupling", "program": "dft", "known_error": "In our tests HSE06 left no gap in two magnets that are measured to have one of about 1 eV or more."}, "notes": ["The calculation keeps the crystal's symmetry, so it could miss a gap that needs orbitals or charges to order, or atoms to pair.", "The remaining notes are on the crystal's structure and ground state.", "Without a U, r²SCAN can turn an insulating oxide or halide with moments into a metal."], "caution": "The crystal's structure or ground state is in some doubt; see the notes after the results.", "values": {"band_gap_eV": 0.0, "sizes_of_the_largest_moments_within_atomic_spheres_μB": {"O": 0.13}}, "structure": {"cell": {"a": 5.318, "b": 3.032, "c": 5.678, "beta": 108.11}, "sites": [["Ag", "2m", 0.2261, 0, 0.7017], ["Ag", "2n", 0.2539, 0.5, 0.2903], ["O", "1a", 0, 0, 0], ["F", "1e", 0.5, 0.5, 0]], "relaxed_in": "r²SCAN", "starting_structure": "a calculated one from the Alexandria database"}, "ground_state": {"method": "r²SCAN", "program": "dft", "energy_above_hull_meV_per_atom": 61, "band_gap_eV": 0.0, "magnetic_order": "ferromagnetic", "kind_of_order_is_decided_in_this_method": false}, "notes_on_the_results": {"notes": ["Neither spin has a gap at the Fermi level in HSE06.", "The remaining notes are on the crystal's structure and ground state.", "The magnetic order is undecided, since a rougher run with opposed spins, which are slight within the atomic spheres, ended near or below parallel spins and wasn't followed up. DFT often gives a metal weak moments that the real one lacks, so this one's may not be real."]}, "run_times": {"this_property": ["HSE06 single point with band energies (6 atoms, 180 k-points, bands at 9 k-points, spin-polarised): 34 s on 16 vCPUs (AMD EPYC).", "PBEsol+U single point (6 atoms, 45 k-points, spin-polarised): 6 s on 4 vCPUs (AMD EPYC).", "HSE06 single point (6 atoms, 180 k-points, spin-polarised): 24 s on 16 vCPUs (AMD EPYC).", "Together these used 16 vCPU-minutes."]}}